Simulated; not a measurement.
{"formula": "Ba8Au5F", "space_group": "I-4", "property": "relaxed structure and formation energy", "method": {"name": "r²SCAN", "program": "dft", "known_error": "On alloys and other crystals with few anions or none in our tests, it missed measured formation enthalpies by 0.05 eV per atom and volumes by 1.5% on average. Its competing phases and elements may have used any of our builds. Put on one zero, their energies agreed within 0.13 meV per atom in nine of ten, but about one magnetic run in fifty ended in another state."}, "notes": ["A learned potential took the relaxation's first steps, and DFT finished it. No distortion of lower symmetry was looked for, except any that an order of spins or orbitals brings, so the crystal may be unstable against one.", "The values with spin–orbit coupling rest on a further run, with no atom moved. All the others leave it out.", "The hull is built from a list of measured and predicted phases of these elements, in the same method. Most of those were relaxed by a learned potential and then loosely by DFT, which in a few left the potential's cell as it was.", "In our tests the cohesive energies of 22 transition metals missed by 0.4 eV per atom on average, and a compound carries its elements' errors in proportion.", "The states at the Fermi level are averaged over about 0.1 eV.", "A label such as Ba1 counts that element's sites, in the structure's order.", "The formation energy is relative to bcc Ba, fcc Au and F₂ molecules.", "Our list of phases has no other structure of this formula, so none was compared."], "values": {"formation_energy_eV_per_atom": -0.94, "energy_above_hull_meV_per_atom": 95, "cohesive_energy_eV_per_atom": 3.39, "band_gap_eV": 0.0, "states_at_fermi_level_per_eV_per_atom": 0.67, "unenhanced_sommerfeld_coefficient_mJ_per_K2_per_mol_of_atoms": 1.59, "density_g_per_cm3": 5.93, "volume_Å3_per_atom": 42.07, "magnetic_order": "none", "formation_energy_with_spin_orbit_eV_per_atom": -0.935, "band_gap_with_spin_orbit_eV": 0.0, "states_at_fermi_level_with_spin_orbit_per_eV_per_atom": 0.69, "dimensions_of_bonding": 3, "is_polar": false, "nearest_neighbours_Å": {"Ba–F": 2.79, "Ba–Au": 3.15}, "neighbours": {"Ba1": "1 F at 2.79 Å and 3 Au (1 at 3.29, 1 at 3.33 and 1 at 3.36 Å)", "Ba2": "4 Au at 3.15 to 3.33 Å", "Au1": "4 Ba at 3.15 Å", "Au2": "6 Ba at 3.25 to 3.36 Å [octahedron, angles 78 to 101°]", "F": "4 Ba at 2.79 Å"}, "lowest_mixture_of_other_formulas": [{"formula": "Ba3Au2", "space_group": "R-3", "share_of_atoms": 0.893, "formation_energy_eV_per_atom": -0.657, "structure_is_from": "the Materials Project"}, {"formula": "BaF2", "space_group": "Fm-3m", "share_of_atoms": 0.107, "formation_energy_eV_per_atom": -4.183, "structure_is_from": "the Materials Project"}], "energy_above_that_mixture_meV_per_atom": 95}, "structure": {"cell": {"a": 11.05, "c": 9.647}, "sites": [["Ba", "8g", 0.0412, 0.2676, 0.3512], ["Ba", "8g", 0.0528, 0.2534, 0.8642], ["Au", "2a", 0, 0, 0], ["Au", "8g", 0.2424, 0.2529, 0.6072], ["F", "2c", 0, 0.5, 0.25]], "relaxed_in": "r²SCAN", "before_relaxation": {"source": "a calculated one from the Alexandria database", "space_group": "I-4", "cell": {"a": 11.15, "c": 9.765}, "sites": [["Ba", "8g", 0.0423, 0.2657, 0.3503], ["Ba", "8g", 0.0519, 0.2558, 0.8665], ["Au", "2a", 0, 0, 0], ["Au", "8g", 0.2406, 0.2519, 0.608], ["F", "2c", 0, 0.5, 0.25]]}}, "notes_on_the_results": {"notes": ["No lower state came from starting with parallel spins. The relaxation ended with a net 0.19 μB in its cell of 14 atoms, which counts as only a trace, so the final run had no spin."]}, "run_times": {"relaxation_and_ground_state": ["The learned potential PET-MAD, first guess at the structure, which DFT may not use (14 atoms): 8 s on 4 vCPUs (AMD EPYC).", "r²SCAN single point, 2 runs (14 atoms): 21 s (4×4×4 k-mesh, light settings) and 62 s (3×3×3 k-mesh, spin-polarised) on 4 vCPUs (Intel Xeon).", "r²SCAN single point, 2 runs (14 atoms, 4×4×4 k-mesh, spin-polarised, light settings): 27 to 40 s each on 16 vCPUs (Intel Xeon).", "r²SCAN relaxation, 3 runs (14 atoms): from 50 s (192 k-points, 3 steps) to 2.3 min (4×4×4 k-mesh, spin-polarised, 6 steps) on 16 vCPUs (Intel Xeon), summing to 5.0 min.", "r²SCAN single point with band energies (14 atoms, 72 k-points, bands at 77 k-points): 54 s on 16 vCPUs (Intel Xeon).", "r²SCAN single point with density of states (14 atoms, 32 k-points, 256-point k-mesh for the density of states): 18 s on 16 vCPUs (Intel Xeon).", "r²SCAN+SOC single point with density of states (14 atoms, 32 k-points, 256-point k-mesh for the density of states): 1.8 min on 16 vCPUs (Intel Xeon).", "Together these used 2.5 vCPU-hours."]}}